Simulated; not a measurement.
{"material": "amorphous SiO₂/largely crystalline HfO₂ with an oxide layer of 50% Ag and 50% Dy", "family": "dipole layers between amorphous silica and largely crystalline hafnia", "design": {"dopant": "Ag", "codopant": "Dy", "share": 50}, "added_cations_1e14_per_cm2": {"Ag": 3.63, "Dy": 3.63}, "method": "Learned potentials made this structure. NEP89 quenched the two films, and PET-MAD relaxed them, and then, with every mass set to 25 u, melted the middle of the stack at 5000 K, held it at 3200 K for 4.5 ps, cooled it to 1400 K in 9 ps and then to 100 K, and relaxed it. r²SCAN in our DFT code at 500 eV (PAW, Γ point, dipole correction) then relaxed it for up to 12 steps, towards 0.12 eV/Å. Atoms tagged 0 stayed where the potentials put them, and those tagged 2 moved as one body. The undoped stacks' and crystalline oxides' values were calculated beforehand in our DFT code, with the same PAW files. A threshold shift is the vacuum step of a blank, which is the same stack with a layer of HfO₂, less this stack's. The learned potential is poor for open 4f shells, so it melted Y in place of Dy, and only the DFT relaxation tells the two apart. There Dy is trivalent, with its 4f electrons held in the core, so their levels are left out of the gap.", "check_against_measurements": "This method missed its check: for six elements, differences between mean shifts were 0.32 V off, where 0.25 was allowed and predicting no change gives 0.44. That supports a large change's direction, and not its size. The other quantities are unchecked. No measured shift was compared for Ag. Measured with Dy alone, in other stacks: about −0.25 V from a 1 nm cap, of which an unknown share reached the interface (Van Elshocht et al., Journal of Vacuum Science and Technology B 27, 209, 2009).", "limits": "There is no silicon channel, gate metal or fixed charge, and the layer was put at the interface by hand. The potentials have no explicit long-range electrostatics. PET-MAD's energies favour large dipoles more than r²SCAN's do, so it probably exaggerates differences between layers. The slab's free faces can set its gap. The melt's height is fixed by an assumed volume for each oxide, which the added thickness mostly repeats.", "note": "This is one small glass. Its step scatters from glass to glass by 0.6 to 1.2 V, depending on the layer, so only the mean of many is a prediction. A state's shares are as our DFT code divides it among the atoms, and another division would give other shares.", "caution": "Some of these results are doubtful; see the notes after them.", "zero_of_the_shifts": "The blank only adds HfO₂ to HfO₂, which should shift nothing, yet its vacuum step lies 0.26 ± 0.05 V from that of the stack with no layer, for an unknown cause. So the zero of these shifts is unsure by about that much, and those from the blank were mostly more negative than the measured ones.", "threshold_shift_of_all_cells_V": {"mean": -0.834, "standard_error": 0.084, "cells": 120, "mean_from_the_stack_with_no_layer": -0.566}, "r2SCAN": {"vacuum_step_hafnia_less_silica_eV": -0.434, "slab_gap_eV": 2.847, "highest_filled_state_shares": {"Si": 0.0, "O": 0.43, "Hf": 0.03, "Dy": 0.0, "Ag": 0.54}, "lowest_empty_state_shares": {"Si": 0.1, "O": 0.52, "Hf": 0.01, "Dy": 0.01, "Ag": 0.36}, "threshold_shift_V": -1.193, "largest_force_left_eV_per_angstrom": 0.741, "dopants": {"Ag": {"effective_coordination_number": 3.23, "oxygen_bond_angstrom": 2.267, "share_of_its_oxygens_on_Si": 0.54, "share_of_its_oxygens_on_Hf": 0.46}, "Dy": {"effective_coordination_number": 5.51, "oxygen_bond_angstrom": 2.276, "share_of_its_oxygens_on_Si": 0.52, "share_of_its_oxygens_on_Hf": 0.57}}, "Si_O_Si_bridges": 44, "oxygens_on_one_Si": 9, "O_O_bonds": 0}, "structure_from_the_learned_potentials": {"cell_angstrom": [10.5, 10.5, 29.0], "elements": "Si Si O O Si O O Si O Si Si Si O O O O Si Si O O O O Si O O O O O Si O Si O O O O O Si O Si O Si O O O O O O O O O Si O Si Si Si Si O Si O O O O O Si Si O O O O O O Si O O O O O O Hf O O O O O Hf O O Hf O Hf O O Hf O O O Hf Hf O Hf Hf O O Hf O O O O Hf Hf O Hf Hf Hf O O O O Hf O O O O O O O Hf O Hf Hf O O Hf O O O O Hf Hf Hf O Hf O O O Dy Ag O Dy O Dy Ag O O O O Ag Ag Dy O", "tags": "1001111011100101110100101010010110101001110001111110100011100001001110101122122121122222211111211212222112122221212111122211111121222121212111221111111111111111", "positions_angstrom": [[5.235, 6.668, 15.131], [10.06, 7.42, 6.388], [2.42, 7.739, 7.526], [3.434, 7.992, 9.82], [2.801, 10.348, 12.235], [0.715, 3.534, 9.539], [6.801, 4.863, 10.654], [6.4, 3.985, 6.934], [5.438, 9.412, 10.091], [4.506, 1.237, 14.585], [9.196, 2.464, 11.567], [7.18, 6.887, 6.082], [9.618, 8.591, 7.44], [4.048, 2.723, 15.052], [2.889, 2.609, 8.45], [0.588, 9.688, 10.073], [0.259, 4.626, 10.676], [7.982, 4.283, 9.662], [6.654, 5.325, 5.992], [1.314, 5.641, 11.27], [2.307, 5.9, 5.731], [6.117, 7.909, 5.351], [5.251, 5.119, 11.088], [0.992, 3.598, 6.924], [4.301, 4.42, 9.987], [8.722, 7.001, 5.522], [7.713, 10.374, 13.538], [6.251, 1.048, 8.498], [8.091, 9.01, 7.804], [4.945, 6.737, 11.261], [3.432, 8.661, 8.376], [2.575, 0.627, 10.774], [3.415, 0.656, 13.493], [0.709, 1.144, 8.372], [8.436, 2.8, 10.146], [4.889, 4.062, 7.504], [8.109, 8.834, 13.024], [2.571, 5.163, 8.205], [4.986, 8.916, 5.976], [9.413, 8.997, 12.006], [1.674, 0.196, 9.398], [6.766, 0.782, 11.166], [0.806, 8.001, 5.484], [0.138, 6.085, 7.149], [6.625, 2.439, 6.353], [5.788, 1.673, 13.57], [8.032, 2.399, 12.71], [6.272, 6.124, 14.025], [10.177, 3.687, 11.903], [9.311, 5.241, 9.964], [4.608, 8.3, 10.91], [2.778, 10.134, 8.369], [0.038, 10.028, 11.572], [1.266, 2.675, 8.259], [3.678, 4.028, 8.57], [6.469, 0.862, 6.873], [6.946, 8.246, 12.144], [7.05, 1.101, 12.734], [8.024, 4.112, 15.228], [7.447, 4.266, 8.134], [7.717, 10.283, 6.817], [4.834, 8.659, 7.582], [3.55, 8.438, 5.289], [6.574, 0.007, 9.762], [1.484, 5.181, 6.979], [7.299, 7.582, 7.567], [4.71, 4.548, 12.48], [7.866, 9.595, 9.306], [9.948, 1.043, 11.528], [5.354, 0.035, 5.948], [3.768, 9.014, 12.109], [2.321, 7.546, 5.912], [5.044, 0.379, 15.813], [7.856, 2.88, 17.802], [3.505, 4.325, 23.66], [5.95, 7.819, 23.707], [7.619, 0.846, 19.881], [6.27, 6.067, 21.895], [7.387, 0.819, 22.175], [5.233, 9.152, 18.534], [3.549, 6.064, 21.699], [1.281, 9.894, 12.63], [2.831, 7.772, 19.961], [8.804, 9.567, 21.698], [7.387, 4.318, 22.181], [8.758, 7.819, 23.656], [3.504, 0.82, 23.65], [2.138, 7.816, 22.177], [5.945, 0.815, 23.7], [0.993, 4.264, 18.387], [4.86, 4.301, 19.938], [2.765, 5.281, 17.738], [9.035, 9.603, 19.504], [9.337, 1.361, 15.493], [8.751, 0.821, 23.652], [4.804, 0.887, 19.651], [2.895, 4.158, 15.97], [10.052, 6.067, 23.284], [7.767, 9.52, 17.7], [2.138, 4.318, 22.181], [4.803, 9.565, 23.279], [6.269, 2.569, 21.893], [1.024, 9.568, 21.897], [6.355, 4.432, 18.508], [2.409, 2.519, 17.982], [5.949, 4.314, 23.711], [0.774, 3.922, 16.295], [8.797, 2.572, 21.699], [4.801, 6.066, 23.287], [2.135, 0.819, 22.179], [3.548, 2.575, 21.7], [9.205, 6.212, 19.55], [7.39, 7.817, 22.18], [3.798, 2.608, 19.512], [1.019, 6.066, 21.89], [10.334, 2.472, 18.083], [4.8, 5.179, 15.838], [7.8, 5.993, 18.055], [8.918, 2.522, 19.61], [8.756, 4.325, 23.657], [3.551, 9.565, 21.694], [1.018, 2.568, 21.89], [2.338, 0.833, 20.066], [10.183, 0.777, 19.901], [10.042, 4.297, 19.841], [7.527, 4.171, 20.073], [1.116, 0.853, 18.434], [3.891, 7.343, 14.508], [10.05, 9.566, 23.286], [3.586, 5.903, 19.539], [0.7, 7.815, 23.707], [0.694, 0.819, 23.708], [4.8, 2.568, 23.286], [2.299, 4.292, 20.052], [0.698, 4.315, 23.707], [5.285, 6.296, 18.576], [3.507, 7.818, 23.649], [3.641, 9.667, 19.571], [10.049, 2.568, 23.284], [6.599, 7.756, 18.078], [5.208, 2.828, 17.943], [9.348, 3.098, 16.26], [6.274, 9.566, 21.887], [8.797, 6.069, 21.698], [10.15, 7.99, 19.736], [2.922, 6.088, 12.814], [3.462, 8.89, 16.102], [8.75, 8.263, 14.407], [6.148, 0.782, 17.978], [2.529, 9.915, 17.889], [9.048, 9.844, 15.935], [1.291, 7.899, 17.884], [2.303, 4.963, 14.365], [10.326, 9.95, 17.679], [0.126, 6.028, 18.095], [6.005, 7.635, 16.172], [8.252, 7.157, 10.691], [8.518, 6.178, 14.908], [6.016, 4.013, 14.302], [7.607, 7.892, 19.957]]}, "structure_after_r2SCAN": {"cell_angstrom": [10.5, 10.5, 29.0], "elements": "Si Si O O Si O O Si O Si Si Si O O O O Si Si O O O O Si O O O O O Si O Si O O O O O Si O Si O Si O O O O O O O O O Si O Si Si Si Si O Si O O O O O Si Si O O O O O O Si O O O O O O Hf O O O O O Hf O O Hf O Hf O O Hf O O O Hf Hf O Hf Hf O O Hf O O O O Hf Hf O Hf Hf Hf O O O O Hf O O O O O O O Hf O Hf Hf O O Hf O O O O Hf Hf Hf O Hf O O O Dy Ag O Dy O Dy Ag O O O O Ag Ag Dy O", "tags": "1001111011100101110100101010010110101001110001111110100011100001001110101122122121122222211111211212222112122221212111122211111121222121212111221111111111111111", "positions_angstrom": [[4.134, 6.764, 15.354], [10.06, 7.42, 6.388], [2.42, 7.739, 7.526], [3.573, 7.936, 9.788], [2.615, 10.104, 12.201], [0.689, 3.53, 9.522], [6.777, 4.863, 10.66], [6.4, 3.985, 6.934], [5.282, 9.525, 10.107], [4.271, 1.154, 14.464], [9.105, 2.41, 11.563], [7.18, 6.887, 6.082], [9.618, 8.591, 7.44], [3.529, 2.447, 15.114], [2.889, 2.609, 8.45], [0.401, 9.642, 9.995], [0.206, 4.574, 10.684], [7.937, 4.252, 9.676], [6.654, 5.325, 5.992], [1.198, 5.655, 11.269], [2.307, 5.9, 5.731], [6.117, 7.909, 5.351], [5.194, 5.024, 11.088], [0.992, 3.598, 6.924], [4.334, 4.324, 9.946], [8.722, 7.001, 5.522], [7.204, 10.433, 13.305], [6.251, 1.048, 8.498], [8.091, 9.01, 7.804], [4.84, 6.593, 11.267], [3.432, 8.661, 8.376], [2.427, 0.459, 10.79], [3.216, 0.41, 13.465], [0.709, 1.144, 8.372], [8.401, 2.766, 10.12], [4.889, 4.062, 7.504], [7.61, 8.917, 12.804], [2.571, 5.163, 8.205], [4.986, 8.916, 5.976], [9.039, 8.975, 11.916], [1.59, 0.113, 9.374], [6.606, 0.967, 11.044], [0.806, 8.001, 5.484], [0.138, 6.085, 7.149], [6.625, 2.439, 6.353], [5.438, 1.839, 13.414], [7.918, 2.42, 12.677], [4.752, 6.245, 13.966], [10.146, 3.589, 11.883], [9.26, 5.209, 9.991], [4.742, 8.239, 10.999], [2.778, 10.134, 8.369], [-0.192, 9.918, 11.503], [1.266, 2.675, 8.259], [3.678, 4.028, 8.57], [6.469, 0.862, 6.873], [6.459, 8.333, 11.844], [6.748, 1.314, 12.616], [7.106, 4.287, 14.919], [7.447, 4.266, 8.134], [7.717, 10.283, 6.817], [4.834, 8.659, 7.582], [3.55, 8.438, 5.289], [6.457, 0.024, 9.744], [1.484, 5.181, 6.979], [7.299, 7.582, 7.567], [4.569, 4.306, 12.353], [7.764, 9.562, 9.312], [9.798, 0.952, 11.542], [5.354, 0.035, 5.948], [3.594, 8.794, 12.122], [2.321, 7.546, 5.912], [5.143, 0.375, 15.579], [6.593, 3.04, 17.54], [2.169, 4.481, 23.448], [4.614, 7.976, 23.495], [6.322, 1.063, 19.718], [4.934, 6.224, 21.683], [6.051, 0.976, 21.963], [3.896, 9.39, 18.27], [2.213, 6.221, 21.487], [1.052, 9.678, 12.535], [1.481, 7.945, 19.719], [7.468, 9.723, 21.486], [6.052, 4.475, 21.969], [7.422, 7.976, 23.444], [2.168, 0.977, 23.438], [0.802, 7.973, 21.965], [4.609, 0.971, 23.488], [-0.223, 4.421, 18.101], [3.56, 4.471, 19.718], [1.64, 5.293, 17.505], [7.791, 9.733, 19.354], [8.206, 1.435, 15.355], [7.416, 0.978, 23.44], [3.498, 1.056, 19.512], [2.07, 3.89, 16.042], [8.716, 6.224, 23.072], [6.477, 9.695, 17.739], [0.803, 4.475, 21.969], [3.467, 9.722, 23.067], [4.933, 2.726, 21.681], [-0.312, 9.724, 21.685], [4.994, 4.664, 18.242], [1.192, 2.578, 17.744], [4.613, 4.471, 23.499], [-0.179, 3.89, 15.986], [7.461, 2.729, 21.487], [3.465, 6.222, 23.075], [0.799, 0.976, 21.968], [2.212, 2.732, 21.488], [7.877, 6.264, 19.344], [6.054, 7.973, 21.969], [2.49, 2.75, 19.354], [-0.316, 6.223, 21.678], [9.101, 2.675, 17.872], [4.08, 5.261, 16.179], [6.464, 6.185, 17.907], [7.624, 2.737, 19.388], [7.42, 4.481, 23.445], [2.216, 9.721, 21.482], [-0.318, 2.724, 21.678], [0.997, 0.968, 19.833], [8.88, 0.948, 19.657], [8.82, 4.438, 19.63], [6.258, 4.371, 19.832], [-0.222, 0.97, 18.171], [2.681, 7.338, 14.88], [8.715, 9.723, 23.074], [2.267, 6.078, 19.364], [-0.636, 7.972, 23.495], [-0.642, 0.976, 23.496], [3.464, 2.724, 23.074], [0.985, 4.445, 19.824], [-0.637, 4.472, 23.495], [3.961, 6.578, 18.511], [2.172, 7.975, 23.437], [2.312, 9.842, 19.354], [8.714, 2.724, 23.072], [5.31, 7.985, 18.05], [3.805, 3.008, 17.705], [8.302, 3.182, 16.008], [4.938, 9.722, 21.675], [7.462, 6.226, 21.486], [8.832, 8.048, 19.486], [2.75, 6.06, 12.867], [1.932, 8.81, 16.133], [7.91, 8.317, 14.266], [4.978, 0.994, 17.92], [1.246, 10.111, 17.641], [7.384, 10.006, 15.759], [-0.23, 8.002, 17.571], [2.203, 4.558, 14.25], [8.969, 10.081, 17.428], [-1.263, 6.036, 17.729], [5.107, 7.817, 16.058], [8.178, 7.217, 10.428], [7.564, 6.304, 14.736], [5.034, 4.094, 14.408], [6.308, 8.04, 19.84]]}, "notes_on_the_results": {"known_limit": "Where our DFT code holds a lanthanide's 4f shell in the core, it uses pslibrary's PAW files with an added f projector. That projector was set by agreement with VASP, so a repeat in VASP isn't wholly independent. "}, "run_times": ["melt and quench of 2 cells with the learned potential PET-MAD, 64 runs (160 atoms): 2,062 to 4,887 s each on 4 vCPUs (AMD EPYC, Intel Xeon).", "r²SCAN relaxation in our DFT code, 120 runs (160 atoms): 135 to 909 s each on 16 vCPUs (AMD EPYC, Intel Xeon).", "HSE06 single point in our DFT code, 3 runs (160 atoms): 547 to 818 s each on 16 vCPUs (AMD EPYC)."]}